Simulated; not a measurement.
{"formula": "CuV2S4", "space_group": "Fd-3m", "property": "surface energy and work function", "of": {"face": "(1 1 1)", "termination": "half a plane of V, with Cu at 0.71 Å beneath it as cut"}, "method": {"name": "r²SCAN on a slab", "program": "dft", "known_error": "In our r²SCAN tests on four faces of Fe and Ni, work functions were 0.25 to 1.0 eV too low, and Fe's mean surface energy matched measurement; other magnets' are untested."}, "notes": ["The slab was started in the crystal's magnetic order, and no other was tried at the face.", "The surface stress is rough: in our test on one face of a metal, it went from 0.8 to 1.9 N/m with the mesh and the thickness.", "The moments are sizes, for each element's outermost atoms, however deep those lie. Each is within a sphere whose radius is about 0.4 of its atom's shortest bond, so a change in that bond at the face changes the value by that alone.", "The cut leaves half of one plane on each side, and a face that ends in a whole plane can have very different values.", "The cut breaks 7.1 V–S (2.41 Å) and 4.8 Cu–S (2.23 Å) bonds per nm², for the two new faces together.", "The slab is bare and stoichiometric. A learned potential (PET-OMat) chose its cut and starting positions, from which r²SCAN relaxed it, with its middle held. A reconstruction may have been missed, and no other thickness was tried.", "The remaining notes are on the crystal's structure and ground state.", "A real form can lie above another if it is made at high pressure or temperature. DFT can also misrank two forms, as r²SCAN puts rutile above anatase, and hcp Co above bcc.", "Without a U, r²SCAN can turn an insulating sulfide or selenide with moments into a metal, as r²SCAN did GaV₄S₈ in our tests, though most such metals had no gap in HSE06 either.", "r²SCAN can give a metal moments that are too large, or that the real one lacks, and can choose the wrong order."], "caution": "Some of these results are doubtful; see the notes after them.", "structure": {"origin_choice": 2, "cell": {"a": 9.857}, "sites": [["Cu", "8a", 0.125, 0.125, 0.125], ["V", "16d", 0.5, 0.5, 0.5], ["S", "32e", 0.2557, 0.2557, 0.2557]], "relaxed_in": "r²SCAN", "starting_structure": "a calculated one from the Materials Project", "slab": {"atoms": 56, "thickness_A": 11.4, "surface_cell": {"a": 6.97, "b": 12.07, "gamma": 90.0}}}, "values": {"surface_energy_J_per_m2": 0.81, "work_function_eV": 4.76, "tensile_surface_stress_averaged_over_directions_N_per_m": -0.4, "outer_atoms_move_out_from_slab_middle_A": {"V": -0.56}, "moment_within_spheres_of_topmost_atoms_μB": {"V": 1.69}, "their_moment_within_spheres_in_the_crystal_μB": {"V": 1.47}}, "ground_state": {"method": "r²SCAN", "program": "dft", "energy_above_hull_meV_per_atom": 20, "magnetic_order": "ferromagnetic"}, "notes_on_the_results": {"notes": ["Relaxing moves Cu atoms by up to 1.1 Å, so the values are of a face that has rearranged, and may no longer end as it was cut.", "Relaxed in a learned potential, the crystal itself gains a little by distorting, which may have lowered this surface energy by up to 0.04 J/m².", "Another cut of this face gives 0.84 J/m², as the mean of its two sides.", "The remaining notes are on the crystal's structure and ground state.", "Another structure of this formula, one from the Materials Project in space group F-43m, lies 7 meV per atom below the crystal.", "The V ions lie on a symmetry axis and, by a rough count from the net moment, may have their d level partly filled, and no run started from a Jahn–Teller distortion that alternates from ion to ion. So r²SCAN could have missed a gap that needs such a distortion, or an order of the orbitals or charges."]}, "run_times": {"this_property": ["The learned potential PET-OMat, first guess at the structure, which DFT may not use (14 atoms): 10 s on 4 vCPUs (AMD EPYC).", "The learned potential PET-OMat, screening and relaxations of candidate slabs, 5 runs: from 85 s (at most 96 atoms, 1 face) to 4.8 min (at most 96 atoms, 7 faces) on 16 vCPUs (AMD EPYC), summing to 15 min.", "r²SCAN relaxation in a fixed cell, 5 runs (spin-polarised, cell with vacuum): from 72 s (28 atoms, 36 k-points, 6 steps) to 7.0 min (56 atoms, 18 k-points, 6 steps) on 16 vCPUs (AMD EPYC), summing to 22 min.", "r²SCAN single point, 10 runs (spin-polarised): from 52 s (28 atoms, 64 k-points, cell with vacuum) to 7.8 min (56 atoms, 40 k-points, cell with vacuum) on 16 vCPUs (AMD EPYC), summing to 31 min.", "Together these used 18 vCPU-hours.", "These runs were for 5 cuts of its faces together."]}}